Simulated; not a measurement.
{"material": "amorphous Si₆₂B₂₆Mg₁₂ oxynitride with 59% N", "family": "silicate glasses and oxynitrides", "design": {"base": "Si", "second": "B", "second_percent": 26, "third": "Mg", "third_percent": 12, "fourth": null, "fourth_percent": 0, "nitrogen": 59}, "nominal_atomic_percent": {"B": 11.06, "Mg": 5.1, "N": 33.91, "O": 23.56, "Si": 26.37}, "method": "One cell of this glass, which learned potentials quenched from the melt and DFT then relaxed. One cell's values scatter about the glass's. Springs kept the hot anions from pairing. So fast a quench leaves more disorder than a real glass has, and the composition may really crystallise or unmix. VASP then calculated the cells in r²SCAN+rVV10 at one k-point, without spin. A cell counts as relaxed if no force is over 0.15 eV/Å. A learned potential proposes how the ions follow a strain or a field, and directions in which it slides are pinned. That can leave one cell's modulus a fifth too high. The moduli are Voigt's averages, an upper bound. Neighbours are counted within 1.32 times the cation's usual distance to its three nearest anions, and their means are over the cations. The mean bond length averages each kind of bond's median. The formation energy is from the elements' crystals and molecules, whose runs had their own cutoff and k-meshes, with no correction. The electrons' responses are plain r²SCAN's. The spectrum is of independent electrons on a finer mesh, with the empty bands raised by HSE06's shift. Tauc's line is fitted where α is 30,000 to 200,000 per cm, and no gap is given where it ends well below the cells' lowest transitions. The index is at 633 nm, from ε∞ in a finite field, with that spectrum's dispersion.", "check_against_measurements": {"summary": "Against measurements on dense films and bulk glasses of oxides and oxynitrides, this method's mean error, and its root-mean-square error in a change, were: density 1% low and 5% (45 cases); Young's modulus 18% low and 21% (29 cases); index 1% high and 3% (34 cases); dielectric constant κ 3% low and 37% (76 cases); Tauc gap 13% low and 23% (31 cases, and 1 with no value). Over amorphous materials of all sorts, they were 1% high and 2% for 50 bond lengths, and 1% high and 13% for 53 coordination numbers. No formation energy or thermal conductivity was compared.", "properties": {"density": {"bar": "met", "least_change_taken_as_resolved": "12%"}, "Young's modulus": {"bar": "missed, with an error in a change of 21% (23% among films), against a bar of 11% and 64% for predicting no change", "least_change_taken_as_resolved": "26%"}, "refractive index": {"bar": "missed, with an error in a change of 4.1% among films, against a bar of 3.5% and 19% for predicting no change", "least_change_taken_as_resolved": "7%"}, "dielectric constant κ": {"bar": "missed, with an error in a change of 37% (45% among films), against a bar of 15% and 90% for predicting no change", "least_change_taken_as_resolved": "45%"}, "Tauc gap": {"bar": "missed, with an error in a change of 23%, against a bar of 9% and 39% for predicting no change", "least_change_taken_as_resolved": "26%"}, "mean bond length": {"bar": "missed, with an error in a change of 2.7% among films, against a bar of 2% and 22% for predicting no change", "least_change_taken_as_resolved": "4%"}, "mean coordination number": {"bar": "missed, with an error in a change of 13% (15% among films), against a bar of 10% and 69% for predicting no change", "least_change_taken_as_resolved": "17%"}}}, "atoms_in_the_cell": {"B": 11, "Mg": 5, "N": 33, "O": 24, "Si": 26}, "density_g_per_cm3": 2.734, "youngs_modulus_gpa": 141.745, "mean_coordination": 3.738, "mean_bond_length_angstrom": 1.696, "formation_energy_ev_per_atom": -1.744, "static_dielectric_constant": 7.443, "refractive_index": 1.827, "tauc_gap_ev": 4.639, "bulk_modulus_gpa": 104.644, "shear_modulus_gpa": 55.619, "electronic_dielectric_constant": 3.262, "hse06_gap_between_levels_at_gamma_ev": 4.554, "failures": [], "structure_from_the_learned_potential": {"cubic_cell_side_angstrom": 10.342, "positions_angstrom": {"B": [[9.968, 9.439, 3.936], [8.489, 3.312, 1.367], [5.295, 7.74, 7.779], [9.37, 1.262, 0.999], [4.855, 2.217, 7.356], [6.867, 4.969, 5.548], [4.568, 4.719, 7.113], [8.176, 3.556, 9.185], [5.391, 1.677, 4.347], [3.401, 6.395, 5.727], [4.658, 3.098, 2.578]], "Mg": [[0.492, 6.419, 1.47], [4.568, 9.581, 3.206], [1.373, 1.08, 0.199], [3.309, 6.798, 2.936], [9.12, 6.817, 5.56]], "N": [[5.686, 6.731, 8.715], [8.379, 7.607, 2.308], [3.531, 3.977, 2.319], [0.033, 8.426, 4.818], [6.746, 1.599, 3.809], [4.173, 3.417, 7.666], [8.203, 1.217, 6.092], [8.546, 9.866, 3.853], [4.192, 0.885, 7.494], [1.45, 8.344, 1.021], [3.049, 2.65, 10.202], [2.913, 0.394, 1.586], [9.745, 0.248, 0.133], [8.251, 6.618, 7.549], [2.194, 9.979, 9.015], [0.561, 10.239, 3.107], [8.116, 1.861, 1.423], [4.953, 0.189, 10.067], [1.979, 6.848, 5.648], [8.456, 2.647, 8.081], [5.956, 5.016, 6.681], [3.572, 5.77, 7.029], [9.991, 5.127, 4.729], [7.46, 8.565, 10.221], [4.684, 0.498, 4.743], [5.264, 2.192, 1.611], [9.523, 2.212, 4.025], [7.715, 3.872, 5.301], [4.337, 6.539, 4.671], [4.63, 2.87, 4.021], [2.262, 9.823, 6.153], [6.4, 9.941, 1.975], [2.74, 8.692, 3.55]], "O": [[10.321, 0.3, 7.441], [8.615, 4.142, 2.457], [10.084, 8.394, 9.05], [6.636, 6.074, 0.773], [2.225, 7.243, 8.95], [7.196, 4.493, 8.966], [1.482, 4.913, 0.739], [4.924, 7.973, 0.703], [1.537, 6.117, 3.083], [4.068, 5.419, 0.23], [1.881, 2.2, 3.656], [8.048, 10.221, 8.409], [0.38, 6.148, 7.778], [6.161, 8.351, 3.906], [7.113, 6.182, 4.887], [8.793, 3.672, 0.072], [1.791, 1.964, 7.786], [6.021, 2.263, 6.743], [0.195, 2.006, 1.527], [1.95, 4.485, 8.559], [2.31, 4.372, 4.907], [4.387, 8.67, 8.172], [5.817, 7.902, 6.516], [9.195, 6.439, 10.263]], "Si": [[4.021, 1.342, 0.744], [6.881, 5.744, 7.977], [6.678, 1.329, 2.128], [5.96, 9.281, 0.448], [8.797, 9.494, 9.644], [7.504, 8.852, 2.983], [2.034, 5.986, 7.894], [1.495, 8.484, 9.714], [5.801, 7.201, 5.033], [7.912, 7.113, 0.813], [8.254, 1.081, 4.441], [2.915, 4.295, 0.755], [5.257, 6.482, 0.004], [3.975, 10.084, 8.766], [7.557, 2.714, 6.556], [1.911, 9.489, 2.252], [9.499, 6.773, 8.627], [1.722, 8.466, 4.975], [3.766, 0.201, 6.004], [2.721, 3.092, 8.524], [0.481, 1.592, 3.134], [9.043, 3.897, 4.099], [1.228, 5.594, 4.564], [1.558, 0.348, 7.528], [8.875, 1.0, 7.589], [2.966, 3.37, 3.843]]}}, "structure_relaxed_by_dft": {"cubic_cell_side_angstrom": 10.334, "positions_angstrom": {"B": [[9.956, 9.428, 3.924], [8.493, 3.317, 1.37], [5.281, 7.731, 7.777], [9.366, 1.268, 0.986], [4.856, 2.21, 7.335], [6.868, 4.969, 5.54], [4.569, 4.714, 7.119], [8.172, 3.552, 9.183], [5.389, 1.688, 4.358], [3.407, 6.378, 5.736], [4.657, 3.102, 2.582]], "Mg": [[0.491, 6.417, 1.478], [4.557, 9.583, 3.19], [1.378, 1.077, 0.196], [3.313, 6.784, 2.954], [9.11, 6.824, 5.556]], "N": [[5.68, 6.723, 8.709], [8.368, 7.599, 2.314], [3.524, 3.978, 2.313], [0.031, 8.419, 4.81], [6.741, 1.609, 3.803], [4.177, 3.406, 7.667], [8.206, 1.222, 6.081], [8.54, 9.863, 3.84], [4.195, 0.877, 7.48], [1.448, 8.336, 1.028], [3.036, 2.644, 10.194], [2.908, 0.393, 1.579], [9.737, 0.256, 0.115], [8.244, 6.613, 7.543], [2.187, 9.97, 9.008], [0.566, 10.231, 3.106], [8.116, 1.867, 1.417], [4.948, 0.189, 10.057], [1.986, 6.838, 5.64], [8.432, 2.635, 8.084], [5.958, 5.008, 6.676], [3.572, 5.769, 7.042], [9.981, 5.134, 4.732], [7.454, 8.551, 10.213], [4.671, 0.511, 4.727], [5.257, 2.193, 1.613], [9.528, 2.214, 4.022], [7.71, 3.869, 5.282], [4.345, 6.52, 4.68], [4.635, 2.889, 4.03], [2.257, 9.808, 6.149], [6.392, 9.933, 1.971], [2.741, 8.685, 3.555]], "O": [[10.308, 0.29, 7.436], [8.614, 4.149, 2.462], [10.075, 8.386, 9.05], [6.628, 6.059, 0.777], [2.222, 7.234, 8.962], [7.189, 4.49, 8.967], [1.468, 4.92, 0.732], [4.918, 7.959, 0.703], [1.539, 6.106, 3.081], [4.065, 5.397, 0.216], [1.888, 2.205, 3.642], [8.03, 10.196, 8.391], [0.385, 6.148, 7.784], [6.15, 8.355, 3.906], [7.127, 6.197, 4.893], [8.798, 3.679, 0.075], [1.79, 1.959, 7.772], [6.003, 2.255, 6.671], [0.211, 2.008, 1.517], [1.938, 4.471, 8.553], [2.308, 4.37, 4.912], [4.361, 8.652, 8.169], [5.806, 7.912, 6.513], [9.192, 6.435, 10.261]], "Si": [[4.019, 1.345, 0.744], [6.876, 5.738, 7.971], [6.677, 1.334, 2.125], [5.952, 9.272, 0.443], [8.785, 9.485, 9.634], [7.493, 8.847, 2.983], [2.036, 5.978, 7.902], [1.494, 8.478, 9.714], [5.802, 7.204, 5.036], [7.903, 7.101, 0.819], [8.249, 1.086, 4.429], [2.899, 4.29, 0.749], [5.251, 6.468, 0.0], [3.967, 10.072, 8.754], [7.545, 2.717, 6.546], [1.913, 9.478, 2.257], [9.49, 6.765, 8.621], [1.72, 8.456, 4.975], [3.769, 0.188, 5.992], [2.72, 3.085, 8.518], [0.489, 1.592, 3.125], [9.045, 3.896, 4.101], [1.227, 5.596, 4.572], [1.553, 0.343, 7.518], [8.858, 0.991, 7.581], [2.972, 3.377, 3.844]]}}, "run_times": ["melt and quench on the learned potential PET-MAD-S 1.6 (with VASP's single points, to correct its pressure), 6 runs (96 to 101 atoms): 4,671 to 5,143 s each on 4 vCPUs (AMD EPYC).", "r²SCAN+rVV10 relaxation in VASP, 6 runs (96 to 101 atoms): 159 to 452 s each on 16 vCPUs (AMD EPYC).", "r²SCAN response to a field in VASP, 4 runs (96 to 101 atoms): 905 to 2,482 s each on 16 vCPUs (AMD EPYC).", "r²SCAN+rVV10 force constants in VASP, 4 runs (96 to 101 atoms): 343 to 544 s each on 16 vCPUs (AMD EPYC).", "r²SCAN+rVV10 elastic constants in VASP, 6 runs (96 to 101 atoms): 738 to 2,128 s each on 16 vCPUs (AMD EPYC).", "HSE06 levels in VASP, 4 runs (96 to 101 atoms): 66 to 143 s each on 16 vCPUs (AMD EPYC).", "r²SCAN optical spectrum in VASP, 4 runs (96 to 101 atoms): 447 to 1,012 s each on 16 vCPUs (AMD EPYC)."]}